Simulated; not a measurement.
{"formula": "Na3SbO(PO4)2", "space_group": "P2_12_12_1", "property": "Bader charges", "method": {"name": "r²SCAN, with Bader's analysis of the density", "program": "our DFT code", "known_error": "In our tests on over 100 crystals, our DFT code's and VASP's mean charges of an element differed by 0.01 e in the median, and by about 0.3 e at most, in perchlorates, where our DFT code's match a calculation with all the electrons."}, "notes": ["Sites are numbered by element in the order of the structure's list, and are given only where an element's atoms differ by 0.05 e or more.", "A Bader charge is not an oxidation state: in a salt it's usually smaller, and in an alloy it also counts how the atoms share the space.", "Our own script averages the atoms' charges, and gives any maximum of the density on a bond between two like atoms of a non-metal or metalloid to those atoms.", "The values leave out spin–orbit coupling.", "The remaining notes are on the crystal's structure and ground state.", "The gap in r²SCAN is typically 20 to 30% too narrow, by our tests."], "values": {"mean_charges_e": {"Na": 0.9, "Sb": 3.16, "P": 3.86, "O": -1.51}, "charges_of_unlike_sites_e": {"O1": -1.49, "O2": -1.49, "O3": -1.49, "O4": -1.5, "O5": -1.59, "O6": -1.29, "O7": -1.58, "O8": -1.58, "O9": -1.58}, "mean_basin_volumes_Å3": {"Na": 9.1, "Sb": 8.7, "P": 2.9, "O": 17.2}}, "structure": {"cell": {"a": 6.991, "b": 9.287, "c": 12.363}, "sites": [["Na", "4a", 0.1243, 0.1073, 0.1549], ["Na", "4a", 0.1867, 0.2547, 0.7574], ["Na", "4a", 0.2436, 0.5852, 0.5142], ["Sb", "4a", 0.0238, 0.7464, 0.0038], ["P", "4a", 0.2251, 0.3745, 0.2979], ["P", "4a", 0.2342, 0.9695, 0.4209], ["O", "4a", 0.0448, 0.289, 0.3442], ["O", "4a", 0.0477, 0.0419, 0.4712], ["O", "4a", 0.0915, 0.696, 0.8531], ["O", "4a", 0.0951, 0.9533, 0.9855], ["O", "4a", 0.2068, 0.5303, 0.3304], ["O", "4a", 0.2226, 0.3045, 0.5558], ["O", "4a", 0.2393, 0.8155, 0.457], ["O", "4a", 0.2384, 0.3379, 0.1808], ["O", "4a", 0.2502, 0.0076, 0.8014]], "relaxed_in": "r²SCAN", "starting_structure": "a calculated one from the Materials Project"}, "ground_state": {"method": "r²SCAN", "program": "our DFT code", "energy_above_hull_meV_per_atom": 0, "magnetic_order": "none"}, "run_times": {"this_property": ["Our DFT code, r²SCAN single point with Bader charges (60 atoms, 48 k-points): 72 s on 16 vCPUs (AMD EPYC)."]}}